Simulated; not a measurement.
{"formula": "SrPb2USe6", "space_group": "R3", "property": "orbital make-up of the electronic states", "method": {"name": "r²SCAN+rVV10, with Löwdin's projections of the states", "program": "our DFT code", "known_error": "In our tests on 61 crystals, our DFT code and VASP agreed within 0.05 eV on a centre and 1 point on a share nine times in ten, but another choice of orbitals often changes a share by 10 to 60% of itself, and typically moves a centre by 0.1 eV, or by 0.3 for an early metal's d and 0.7 for a metal's p."}, "notes": ["Our DFT code projects the states on free atoms' orbitals, made orthogonal by Löwdin's method, and our own script averages over energy, so counts and shares are approximate.", "A shell's centre is the mean energy of the middle 80% of its filled states, over all its element's atoms, and its marks are the means around their 10% and 90% points. Its count includes its share of the bonds, so a formally empty shell has one too.", "Energies are from the valence-band top, and states are counted down to −12 eV, or −17 for Pb 6s, Pb 6p, U 6d and Se 4p. A shell may have gaps between its marks, so its centre is a mean and needn't be a level. Weight in a distant band can pull a mark far out, and the centre too.", "In reality the 5f states of U are much changed by spin–orbit coupling and by correlation, which are left out, so their figures are only a rough guide.", "The shares of the highest filled and the lowest empty state are means over any states that are degenerate with them. Those within 0.3 eV can differ, since a flatter band nearby can outweigh that state.", "The rest of the states lies in shells that aren't named, such as most elements' outer s, or in no orbital, as between the atoms. Most metals' empty p shells aren't projected on, so their neighbours' counts and shares take in part of that weight.", "The empty d shell of Sr is projected on for the shares, and not for the counts.", "The d shells of Sr and U are wide enough to take in part of the neighbours' states, so their weight in the filled states can be too high.", "These states are calculated without spin–orbit coupling, which would split Pb 6p and Se 4p.", "The remaining notes are on the crystal's structure and ground state.", "Without spin–orbit coupling, the gap in r²SCAN+rVV10 of a compound of Pb, Bi or Po can be far wider than the real one, as it is in PbTe and Bi₂Te₃.", "With spin–orbit coupling a gap in r²SCAN+rVV10 is usually too narrow, so it needn't be nearer the real one than the gap without."], "values": {"filled_shells": {"Pb 6s": {"electrons_per_atom": 1.9, "centre_eV": -6.84, "lower_mark_eV": -9.1, "upper_mark_eV": -1.0}, "Pb 6p": {"electrons_per_atom": 1.6, "centre_eV": null, "lower_mark_eV": null, "upper_mark_eV": -1.3}, "U 6d": {"electrons_per_atom": 2.8, "centre_eV": null, "lower_mark_eV": null, "upper_mark_eV": -1.1}, "U 5f": {"electrons_per_atom": 2.8, "centre_eV": -1.04, "lower_mark_eV": -2.0, "upper_mark_eV": -0.3}, "Se 4p": {"electrons_per_atom": 4.5, "centre_eV": -1.72, "lower_mark_eV": -3.3, "upper_mark_eV": -0.5}}, "shares_within_0.3_eV_of_the_valence_band_top_percent": {"Se 4p": 71, "U 5f": 14, "Pb 6s": 8, "U 6d": 2, "Sr 4d": 1, "Pb 6p": 1, "the rest": 2}, "shares_within_0.3_eV_of_the_conduction_band_bottom_percent": {"U 5f": 93, "Se 4p": 4, "Pb 6p": 2, "the rest": 1}, "shares_of_the_highest_filled_state_percent": {"Se 4p": 55, "U 5f": 27, "Pb 6s": 12, "U 6d": 2, "Pb 6p": 1, "the rest": 3}, "shares_of_the_lowest_empty_state_percent": {"U 5f": 98, "Pb 6p": 1}}, "structure": {"cell": {"a": 7.49, "c": 19.357}, "sites": [["Sr", "3a", 0, 0, 0], ["Pb", "3a", 0, 0, 0.1992], ["Pb", "3a", 0, 0, 0.7105], ["U", "3a", 0, 0, 0.5096], ["Se", "9b", -0.0002, 0.716, 0.5964], ["Se", "9b", 0.0549, 0.3491, 0.1008]], "relaxed_in": "r²SCAN+rVV10", "starting_structure": "a calculated one from the Alexandria database"}, "ground_state": {"method": "r²SCAN+rVV10", "program": "our DFT code", "energy_above_hull_meV_per_atom": 131, "magnetic_order": "none"}, "notes_on_the_results": {"notes": ["Part of Pb 6p lies far down, among the s bands, which pull its lower mark down to −11.3 eV, and can pull its centre too, which comes out at −3.35 eV, so neither is given as a value.", "Part of U 6d lies far down, among the s bands, which pull its lower mark down to −12.0 eV, and can pull its centre too, which comes out at −4.03 eV, so neither is given as a value."]}, "run_times": {"this_property": ["Our DFT code, r²SCAN+rVV10 single point with density of states, 2 runs (10 atoms, 5×5×5 k-mesh, 9×9×9 k-mesh for the density of states): 79 s to 1.9 min each on 16 vCPUs (Intel Xeon).", "Of these, the runs added for the analysis of the shells (methods run: r²SCAN+rVV10) used 21 vCPU-minutes.", "Of these, the runs added for the analysis of the band edges (methods run: r²SCAN+rVV10) used 31 vCPU-minutes.", "A calculation may also rest on runs that weren't added for it."]}}